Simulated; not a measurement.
{"formula": "Eu3NbO7", "space_group": "P-1", "property": "relaxed structure and formation energy", "method": {"name": "r²SCAN", "program": "dft", "known_error": "On oxides and halides in our tests, it missed measured formation enthalpies by 0.07 eV per atom and volumes by 1% on average. Its competing phases and elements may have used any of our builds. Put on one zero, their energies agreed within 0.13 meV per atom in nine of ten, but about one magnetic run in fifty ended in another state."}, "notes": ["A learned potential took the relaxation's first steps, and DFT finished it. No distortion of lower symmetry was looked for, except any that an order of spins or orbitals brings, so the crystal may be unstable against one.", "The hull is built from a list of measured and predicted phases of these elements, in the same method. Most of those were relaxed by a learned potential and then loosely by DFT, which in a few left the potential's cell as it was.", "In our tests the cohesive energies of 22 transition metals missed by 0.4 eV per atom on average, and a compound carries its elements' errors in proportion.", "A label such as Eu1 counts that element's sites, in the structure's order.", "The formation energy is relative to distorted bcc Eu (antiferromagnetic in r²SCAN), bcc Nb and O₂ molecules.", "r²SCAN puts Eu's filled 4f levels too high, which narrows the gap of a compound of divalent Eu or closes it, and its volume can be 5% too small. It also binds trivalent Eu too weakly, by about 0.6 eV for each Eu atom beyond its usual error, in our test against measurement.", "Beside the open 4f shell of trivalent Ce, Eu or Yb, the gap in r²SCAN usually opens at the 4f levels, and was 4 to 8 times too narrow in our tests on five oxides.", "r²SCAN can choose the wrong magnetic order, or give one to a crystal that really has none."], "caution": "Some of these results are doubtful; see the notes after them.", "values": {"formation_energy_eV_per_atom": -3.177, "energy_above_hull_meV_per_atom": 0, "cohesive_energy_eV_per_atom": 6.16, "band_gap_eV": 0.26, "gap_is_direct": false, "least_direct_gap_eV": 0.28, "density_g_per_cm3": 7.2, "volume_Å3_per_atom": 13.85, "magnetic_order": "ferromagnetic", "kind_of_order_is_decided_in_this_method": true, "net_moment_μB_per_formula_unit": 18.0, "dimensions_of_bonding": 3, "is_polar": false, "nearest_neighbours_Å": {"Nb–O": 1.96, "Eu–O": 2.19}, "neighbours": {"Eu1": "8 O (7 at 2.25 to 2.62 and 1 at 3.12 Å)", "Eu2": "7 O at 2.33 to 2.48 Å", "Eu3": "7 O at 2.19 to 2.50 Å", "Nb1 and Nb2": "6 O at 1.96 to 2.04 Å [NbO₆ octahedron, angles 84 to 96°]", "O1, O2, O4 and O5": "1 Nb at 1.96 to 2.04 Å and 3 Eu at 2.35 to 2.62 Å", "O3": "2 Nb at 1.98 and 1.99 Å (150° apart) and 2 Eu at 2.50 and 3.12 Å", "O6 and O7": "4 Eu at 2.19 to 2.37 Å"}, "shortest_distances_of_other_pairs_Å": {"Eu–Nb": 3.53, "Eu–Eu": 3.61, "Nb–Nb": 3.84}, "lowest_mixture_of_other_formulas": [{"formula": "EuNbO4", "space_group": "C2/c", "share_of_atoms": 0.545, "formation_energy_eV_per_atom": -3.158, "structure_is_from": "the Materials Project"}, {"formula": "Eu2O3", "space_group": "Ia-3", "share_of_atoms": 0.455, "formation_energy_eV_per_atom": -3.137}], "energy_above_that_mixture_meV_per_atom": -28}, "structure": {"cell": {"a": 6.464, "b": 6.485, "c": 7.678, "alpha": 72.84, "beta": 89.9, "gamma": 82.62}, "sites": [["Eu", "2i", 0.2525, 0.4714, 0.3842], ["Eu", "2i", 0.2594, 0.4686, 0.8818], ["Eu", "2i", 0.4588, 0.9942, 0.2513], ["Nb", "1a", 0, 0, 0], ["Nb", "1b", 0, 0, 0.5], ["O", "2i", 0.0764, 0.6702, 0.6006], ["O", "2i", 0.0789, 0.6762, 0.0611], ["O", "2i", 0.0766, 0.9648, 0.2597], ["O", "2i", 0.2852, 0.0691, 0.5143], ["O", "2i", 0.2866, 0.0693, 0.9518], ["O", "2i", 0.4416, 0.3503, 0.1634], ["O", "2i", 0.4579, 0.3635, 0.659]], "relaxed_in": "r²SCAN", "before_relaxation": {"source": "a guess, made by putting other elements into another crystal's structure, and relaxing or resizing it with learned potentials", "space_group": "P-1", "cell": {"a": 6.466, "b": 6.519, "c": 7.693, "alpha": 72.92, "beta": 89.88, "gamma": 82.69}, "sites": [["Eu", "2i", 0.2539, 0.4711, 0.3838], ["Eu", "2i", 0.2594, 0.4678, 0.8823], ["Eu", "2i", 0.459, 0.9939, 0.2513], ["Nb", "1a", 0, 0, 0], ["Nb", "1b", 0, 0, 0.5], ["O", "2i", 0.0745, 0.6681, 0.6035], ["O", "2i", 0.0789, 0.6747, 0.0585], ["O", "2i", 0.0814, 0.9582, 0.2612], ["O", "2i", 0.2876, 0.0688, 0.5146], ["O", "2i", 0.2885, 0.0708, 0.9514], ["O", "2i", 0.4427, 0.3503, 0.1639], ["O", "2i", 0.4572, 0.3629, 0.6586]]}}, "notes_on_the_results": {"notes": ["Through its 8 O, Eu1 shares edges with 9 Eu and 3 Nb. Through its 7 O, Eu2 shares edges with 8 Eu and 1 Nb, and corners with 1 Eu and 2 Nb. Through its 7 O, Eu3 shares edges with 7 Eu and 2 Nb, and corners with 1 Eu and 2 Nb. Through its 6 O, each Nb shares edges with 6 Eu, and corners with 4 Eu and 2 Nb (Nb–O–Nb 150°).", "Another structure of this formula, one from the Materials Project in space group Cmcm, lies 3 meV per atom below the crystal, which counts as a tie, and has nearly the same volume.", "The relaxed crystal is itself among the listed phases, one built by analogy with a form of Sm₃NbO₇.", "Its Eu has a moment of about 6 μB, which marks it as trivalent, or nearly so. The real trivalent ion has no moment in its ground state, since its orbital moment, which is left out here, cancels its spin. r²SCAN also puts its one empty majority-spin 4f level at or just above the Fermi level, which closes any real gap or makes it far too narrow.", "The band gap is indirect, from the zone-boundary point k = (0.5, 0.5, 0) to a point near k = (−0.16, 0.33, 0.01). Both edges of the gap belong to the majority spin. The least direct gap within one spin lies at the zone-boundary point k = (0.5, 0.5, 0). Here k is in the reciprocal axes of the conventional cell."]}, "run_times": {"relaxation_and_ground_state": ["The learned potential PET-OMat, first guess at the structure, which DFT may not use (22 atoms): 15 s on 4 vCPUs (AMD EPYC).", "r²SCAN single point, 45 runs (spin-polarised): from 12 s (44 atoms, 24 k-points, light settings) to 2.3 min (22 atoms, 144 k-points) on 16 vCPUs, summing to 28 min.", "r²SCAN relaxation (22 atoms, 72 k-points, spin-polarised, 5 steps): 18 s on 16 vCPUs (AMD EPYC).", "r²SCAN single point with band energies, 2 runs (22 atoms, 144 k-points, spin-polarised): 25 s (bands at 38 k-points) and 2.5 min (bands at 262 k-points) on 16 vCPUs.", "Together these used 8.3 vCPU-hours."]}}